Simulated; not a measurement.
{"property": "binding of a point defect to a dislocation", "host": "GaAs", "host_structure": "zinc-blende", "dislocation": "perfect 60° dislocation", "burgers_vector": "1/2⟨110⟩, 4.01 Å long", "line": "⟨110⟩", "glide_plane": "{111}", "core": "As core", "form": "glide set, with a 5/7 ring and a single period (rings as seen along the line)", "defect": "interstitial O", "series": ["Interstitials at the perfect 60° dislocation (As core) in GaAs, by defect", "Interstitial O at the dislocations of GaAs, by dislocation"], "definition": "The defect's energy in the perfect crystal less that at its best place found at the core, each over the same cell without it, so that a positive value means attraction. The defect is defined by the atoms added and removed, and may take any shape. The main value has the Fermi level at the middle of each method's own gap, and on each side the charge that HSE06 makes stable there, among those found. The cores' own bands keep their filling.", "cell": "A periodic cell of 576 atoms, 16.0 Å long along the line, has two straight dislocations of opposite sign. Each lies 20 Å from the nearest other, and the cell was strained to cancel its mean stress, except along the line. They were begun undissociated, and the cell is too small for widely split partials. The two cores are chemically unlike, and can carry opposite charges, which shifts each one's electrostatic potential. One dislocation takes the defect.", "method": "Plane-wave PAW DFT in our DFT code, at 0 K, with no vibrations or spin–orbit coupling. Every run has a cutoff of 330 eV (the middle of its fade, and below the program's default for many elements), with our DFT code's larger frozen core for As, and Gaussian smearing of 0.01 eV. r²SCAN relaxed the structures, at its own lattice. The values in HSE06 and a dielectric-dependent r²SCAN hybrid (8.6% exact exchange, which is 1/ε∞ in r²SCAN) are single points on those. Each supercell's energy follows our DFT code's search for lower electronic states, magnetic ones included. The reference is a perfect supercell of 576 atoms with the same length along the line. Forces are under 0.02 eV/Å, at the k-point (¼, ¼, ¼). Charged cells have Kumagai and Oba's correction, with r²SCAN's static permittivity (a mean of 13.7), and the two cells are aligned by the potential at the atoms farthest from the cores. A charge counts only where our own test finds its carriers bound to the defect, and not spread through the cell or along a core. A carrier that only a hybrid's own relaxation would trap is missed.", "search": "At the core the learned potential PET-MAD made 96 relaxations, from unlike hollows and other places and from random leaps. At each charge of the main search another learned potential relaxed 76 starts. In 128 more in all, the interstitial had changed places with a near atom. DFT relaxed 20 structures: the lowest of those, and at other charges its own lowest and some with a bond opened, and some from forms that were found for like defects or in other cells. The perfect crystal was searched likewise, with 6 in DFT.", "known_errors": "This kind of calculation missed its small check against measurements. In Si, r²SCAN binds neutral O 44% and neutral B 90% more strongly than measured, and neutral Au 53% more weakly, though measurements average over sites. A weaker check of sites, mostly against images of nitride alloys, passed with 9 of 10: in eight cases in GaN, AlN and diamond (four from one experiment) r²SCAN puts the solute on the observed side of the core, as its size alone would, and in GaN it picks the dislocation that gathers more Al, but not the one that gathers more Mg. Binding energies in other hosts, and the charge levels, are unchecked. In 15 repeats, a cell with 1.8 times the atoms changed r²SCAN's binding by 0.025 eV (3%) on average, and by up to 0.08 eV (20%) for a charged dopant in GaAs. In 5, a longer line changed it by 0.016 eV (1%) on average. In 29 random cases, two searches from different seeds, one twice as wide and neither with exchanges of atoms, gave main values within 0.05 eV in 25. For a vacancy and an interstitial in SiC they differed by 0.6 and 0.7 eV (19 and 66%). In 6 cases the energy at some charge differed by over 0.1 eV, so the other charges and the levels are less sure. On 67 bindings in 14 semiconductors, r²SCAN in VASP differed by 0.024 eV (2%) on average, and at most by 0.18 eV (43%), for Cu in InP. That leaves out five in which VASP ended in another spin state, and those in which it gave no value. In 58 tests of r²SCAN, PBEsol and RPBE on small cells, these settings gave forces within 0.5% of those at 600 eV with the default cores.", "charge": {"at_the_core": 0, "in_the_perfect_crystal": 0}, "binding_energy_eV": {"r²SCAN": 1.25, "HSE06": 1.19, "dielectric-dependent r²SCAN hybrid": 1.24}, "agreement": "All find attraction. They span 0.06 eV, or 5% of their mean size.", "by_charge": {"+2": {"r²SCAN at the core": "1 As + 2 Ga at 1.87–2.00 Å, 0.0 μB", "r²SCAN in the perfect crystal": "leaves holes in a band"}, "+1": {"r²SCAN at the core": "2 Ga at 1.83–1.85 Å, 1.0 μB", "r²SCAN in the perfect crystal": "not calculated"}, "0": {"r²SCAN at the core": "3 Ga at 1.87–2.01 Å, 0.0 μB", "r²SCAN in the perfect crystal": "1 As + 1 Ga at 1.75–1.81 Å, 0.0 μB", "binding_eV": {"r²SCAN": 1.25, "HSE06": 1.19}}, "−2": {"r²SCAN at the core": "3 Ga at 1.92–1.94 Å, 0.0 μB, but not stable while the clean core is neutral, so the core itself may hold these carriers", "r²SCAN in the perfect crystal": "4 Ga at 2.05–2.06 Å, 0.0 μB"}}, "charge_levels": {"about": "Transitions between the charges that count, in eV above the perfect crystal's valence edge, so with no shallow, hydrogen-like ones. HSE06 has only the charges that r²SCAN makes stable, or nearly so, in or near its gap, at the core or in the crystal. The core's are given only within the window in which the clean core stays neutral, as judged by the clean array's bands and by opening or forming a bond to trap two carriers, with like trials of one. Here it's narrowed by a deeper trap, which separate runs found by relaxing a guest's charged form without the guest.", "r²SCAN": {"crystal's_gap": 0.96, "in_the_perfect_crystal": "none found", "window": [0.16, 0.72], "at_the_core": {"+2/0": 0.35}, "binding_eV_with_the_Fermi_level_at_the_window's_ends": [1.62, 1.25]}, "HSE06": {"crystal's_gap": 1.36, "in_the_perfect_crystal": {"0/−2": 1.26}, "window": [0.39, 1.08], "at_the_core": {"+2/0": 0.61}, "binding_eV_with_the_Fermi_level_at_the_window's_ends": [1.63, 1.19]}}, "by_place": {"about": "r²SCAN's binding at each unlike place that it relaxed, with the charge 0 there and in the perfect crystal. It leaves out 3 where the defect didn't hold that charge or the other dislocation changed, which may be lower.", "columns": ["x from the core's middle (Å)", "y", "the clean site's volume (% over the crystal's)", "nearest atoms", "binding (eV)"], "rows": [[0.9, 0.8, 4.4, "3 Ga at 1.87–2.01 Å", 1.25], [-0.5, 2.9, 6.4, "1 As + 1 Ga at 1.76–1.83 Å", 1.06], [1.2, -0.8, -0.3, "2 Ga at 1.80–1.84 Å", 0.96], [0.6, 0.7, 2.6, "1 As + 1 Ga at 1.77–1.92 Å", 0.93], [-2.0, -0.8, -0.5, "1 As + 2 Ga at 1.90–1.96 Å", 0.65], [4.7, -0.8, -0.9, "1 As + 2 Ga at 1.90–1.95 Å", 0.15]]}, "structures_in_r²SCAN": {"about": "Of the main states. Atoms are given in Å from the guest, with z along the line, and at the core y normal to {111}. The crystal's nearest neighbours are 2.45 Å apart. An interstitial's clean site is the six nearest atoms of the clean cell. A Löwdin charge depends on its basis, and suits only a comparison of the two places.", "clean_core": {"period_ang": 4.01, "in_8.02_ang_of_line": {"rings_of_3_4_5_or_7_atoms": {"5": 2, "7": 6}, "atoms_without_their_four_usual_neighbours": {"As bonded to 1 As and 2 Ga": 2, "As bonded to 1 As and 3 Ga": 2}}, "shortest_and_longest_bonds_ang": {"Ga–As": [2.38, 2.63], "As–As": [2.46, 2.46]}, "least_and_greatest_bond_angle_deg": [83, 137]}, "at_the_core": {"ang_from_the_core's_middle": 1.2, "side": "away from the extra half-plane (stretched)", "clean_site's_Voronoi_volume_percent_over_the_crystal's": 4.4, "electron's_potential_energy_at_the_clean_site_over_the_far_atoms'_eV": 0.1, "nearest_atoms": "3 Ga at 1.87–2.01 Å", "host_atoms_that_moved_over_0.3_bonds": 3, "Lowdin_charge_e": -0.72, "moment_added_to_the_cell_muB": 0.0, "atoms": ["O 0.00 0.00 0.00", "Ga -1.87 0.13 0.01", "Ga 1.05 -0.04 1.62", "Ga 1.35 0.00 -1.49", "As -0.38 -1.38 -2.59", "As 2.91 -0.98 0.38", "As 1.16 2.43 -1.87", "As -2.35 -1.16 1.99", "Ga -0.08 3.31 0.08", "As 1.13 2.40 2.07", "As -0.26 -1.10 3.30", "As -2.48 2.49 -0.06", "As -2.72 -1.11 -2.03", "Ga 0.13 -3.56 -1.15"]}, "in_the_perfect_crystal": {"nearest_atoms": "1 As + 1 Ga at 1.75–1.81 Å", "host_atoms_that_moved_over_0.3_bonds": 0, "Lowdin_charge_e": -0.73, "moment_added_to_the_cell_muB": 0.0, "relaxation_volume_from_the_cell's_pressure_ang3": 13.2, "atoms": ["O 0.00 0.00 0.00", "As 1.16 -0.89 -0.96", "Ga -0.40 0.22 1.75", "Ga -0.15 0.04 -2.79", "As -0.24 2.64 1.59", "As -2.62 -0.75 1.58", "Ga 3.38 0.07 -0.59", "Ga 0.99 -3.29 -0.58", "As -0.18 2.48 -2.53", "Ga -1.33 3.30 -0.50", "As -2.46 -0.75 -2.53", "Ga -3.62 0.07 -0.51", "As 0.98 -0.76 3.47", "As 3.26 2.51 -0.53", "Ga 2.11 3.34 1.49", "As -1.35 -4.01 -0.53", "Ga -2.51 -3.20 1.49"]}}, "run_times": ["r²SCAN relaxation of the host alone in the dipole's cell, with a search for lower electronic states, in our DFT code (576 atoms): 45 s on one H200.", "a search of a defect's sites and shapes, with the learned potential PET-MAD, 2 runs (576 atoms): 313 to 685 s each on 16 vCPUs (AMD EPYC).", "r²SCAN relaxation of the defect in the dipole's cell, with a search for lower electronic states, in our DFT code, 20 runs (577 atoms): 50 to 116 s each on one H100.", "relaxations with a learned potential, and not DFT, 12 runs (577 atoms): 6 to 34 s each on one shared H100.", "r²SCAN relaxation of the host after the guest has left, in the dipole's cell, with a search for lower electronic states, in our DFT code, 6 runs (576 atoms): 47 to 69 s each on one H100.", "HSE06 single point of the defect in the dipole's cell, with a search for lower electronic states, in our DFT code, 3 runs (577 atoms): 115 to 120 s each on one H100.", "HSE06 single point of the host alone in the dipole's cell, with a search for lower electronic states, in our DFT code (576 atoms): 92 s on one H200.", "r²SCAN relaxation of carriers that the clean core traps, in the dipole's cell, with a search for lower electronic states, in our DFT code (576 atoms): 54 s on one H200.", "r²SCAN relaxation of carriers that the clean core traps, in the dipole's cell, with a search for lower electronic states, in our DFT code, 7 runs (576 atoms): 51 to 119 s each on one H100.", "dielectric-dependent r²SCAN hybrid single point of the defect in the dipole's cell, with a search for lower electronic states, in our DFT code (577 atoms): 140 s on one H100.", "dielectric-dependent r²SCAN hybrid single point of the host alone in the dipole's cell, with a search for lower electronic states, in our DFT code (576 atoms): 111 s on one H200.", "r²SCAN relaxation of the host alone in the perfect supercell, with a search for lower electronic states, in our DFT code (576 atoms): 41 s on one H100.", "r²SCAN relaxation of the defect in the perfect supercell, with a search for lower electronic states, in our DFT code, 6 runs (577 atoms): 47 to 52 s each on one H100.", "HSE06 single point of the defect in the perfect supercell, with a search for lower electronic states, in our DFT code, 2 runs (577 atoms): 106 to 123 s each on one H100.", "HSE06 single point of the host alone in the perfect supercell, with a search for lower electronic states, in our DFT code (576 atoms): 87 s on one H200.", "dielectric-dependent r²SCAN hybrid single point of the defect in the perfect supercell, with a search for lower electronic states, in our DFT code (577 atoms): 141 s on one H100.", "dielectric-dependent r²SCAN hybrid single point of the host alone in the perfect supercell, with a search for lower electronic states, in our DFT code (576 atoms): 114 s on one H200."]}